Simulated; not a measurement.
{"formula": "Nb5Ga3", "space_group": "I4/mcm", "property": "relaxed structure and ground state", "method": {"name": "SCAN", "program": "VASP 6.6.1", "in_general": "The crystal is relaxed with density functional theory in VASP, a plane-wave PAW code, using SCAN, a meta-GGA functional, with spin. DFT starts from a learned potential's guess (PET-MAD or PET-OMat) where that lies near the starting structure, and from the starting structure too where the guess goes far. A few collinear magnetic orders are tried wherever a moment survives, and the relaxation keeps the starting symmetry unless such an order lowers it. All this is at 0 K, for perfectly ordered crystals, without zero-point energy, spin–orbit coupling, a Hubbard U or long-range dispersion forces. VASP gives the energies, forces and stresses, and our own optimiser moves the atoms and the cell, with the stress corrected for the finite cutoff."}, "structure": {"cell": {"a": 10.307, "c": 5.029}, "sites": [["Nb", "4b", 0, 0.5, 0.25], ["Nb", "16k", 0.0764, 0.2208, 0], ["Ga", "4a", 0, 0, 0.25], ["Ga", "8h", 0.1648, 0.6648, 0]], "relaxed_in": "SCAN", "starting_structure": "a calculated one from the Alexandria database", "before_relaxation": {"space_group": "I4/mcm", "cell": {"a": 10.311, "c": 5.068}, "sites": [["Nb", "4b", 0, 0.5, 0.25], ["Nb", "16k", 0.0754, 0.2207, 0], ["Ga", "4a", 0, 0, 0.25], ["Ga", "8h", 0.1652, 0.6652, 0]]}}, "values": {"volume_Å3_per_atom": 16.7, "density_g_per_cm3": 8.38, "formation_energy_eV_per_atom": -0.444, "band_gap_eV": 0.0, "magnetic_order": "none"}, "notes_on_the_results": {"notes": ["Relaxed Nb₅Ga₃: space group I4/mcm, 16 atoms in the primitive cell, 16.70 Å³ per atom, 8.38 g/cm³", "Neighbours: Nb1 has 10 Nb (2 at 2.51 and 8 at 3.24 Å) and 4 Ga at 2.71 Å. Nb2 has 6 Ga at 2.72 to 2.92 Å and 9 Nb at 2.96 to 3.41 Å. Ga1 has 2 Ga at 2.51 Å and 8 Nb at 2.72 Å. Ga2 has 10 Nb at 2.71 to 2.92 Å.", "Formation energy: −0.444 eV per atom, from bcc Nb (space group Im-3m) and α-Ga (space group Cmce).", "Magnetism: no moments. No lower state came from starting with parallel spins.", "Band gap (SCAN): none, so it is a metal. The density of states at the Fermi level, averaged over about 0.1 eV, is 0.49 per eV per atom."]}, "run_times": {"this_calculation": ["The learned potential PET-MAD, first guess at the structure, which DFT may not use (16 atoms): 9 s on 4 vCPUs (Intel Xeon).", "VASP, SCAN single point, 3 runs (16 atoms, light settings): from 23 min (81 k-points) to 3.6 h (81 k-points, spin-polarised) on 4 vCPUs (AMD EPYC), summing to 6.4 h.", "VASP, SCAN single point (16 atoms, 160 k-points): 23 min on 16 vCPUs (AMD EPYC).", "The learned potential PET-OMat, finite-difference Hessian to precondition DFT's relaxation (16 atoms): 9 s on 4 vCPUs (Intel Xeon).", "VASP, SCAN relaxation (16 atoms, 81 k-points, 3 steps): 48 min on 16 vCPUs (AMD EPYC).", "VASP, SCAN single point with band energies (16 atoms, 160 k-points, bands at 67 k-points): 34 min on 16 vCPUs (AMD EPYC).", "Together these used 54 vCPU-hours."]}}